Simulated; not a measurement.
{"material": "amorphous In₁₀S₇₁Se₁₉", "nominal_atomic_percent": {"In": 10.0, "S": 71.0, "Se": 19.0}, "how_its_cells_were_made": "A learned potential (a NEP) cooled 6 melts of about 100 atoms (starting temperature 1200 K) at 0.7 K/ps, under 0.3 GPa, and another, PET-MAD, annealed them. VASP, in r²SCAN+rVV10 without spin, then relaxed each glass's atoms and volume at 0 K. The melts were cooled under a load, which was chosen to bring six trial glasses near their measured densities. So fast a quench leaves more disorder than a real glass has, and the composition may really crystallise or unmix.", "cell": "Number 3 of 6. One cell's values scatter about the glass's.", "atoms_in_the_cell": {"In": 10, "S": 71, "Se": 19}, "structure": {"method": "A learned potential's quench, last relaxed in r²SCAN+rVV10 by our DFT code.", "cubic_cell_side_angstrom": 14.004, "positions_angstrom": {"In": [[13.19, 9.78, 10.76], [11.59, 6.65, 11.71], [1.14, 9.04, 5.71], [1.92, 7.14, 12.29], [11.27, 10.13, 0.38], [0.14, 8.38, 1.37], [0.2, 6.26, 9.08], [12.75, 10.96, 6.95], [12.32, 10.44, 3.83], [2.24, 9.99, 8.94]], "S": [[2.04, 0.46, 4.62], [5.0, 6.79, 8.3], [12.83, 11.81, 1.56], [5.59, 13.63, 2.46], [8.75, 11.43, 2.55], [8.83, 9.71, 9.4], [5.16, 6.58, 5.03], [4.97, 2.74, 10.4], [0.03, 5.66, 11.51], [5.2, 7.08, 13.76], [0.87, 13.88, 10.67], [12.85, 4.35, 7.56], [11.74, 8.52, 2.35], [11.99, 4.06, 3.14], [13.46, 0.98, 7.11], [6.64, 5.96, 9.15], [6.73, 10.39, 12.3], [0.45, 1.56, 1.87], [4.58, 0.55, 0.91], [1.78, 3.13, 7.77], [11.31, 5.16, 6.46], [8.03, 10.4, 7.56], [7.48, 0.65, 5.89], [10.66, 0.94, 2.01], [1.53, 7.68, 3.7], [7.27, 0.6, 9.67], [9.3, 9.86, 6.12], [4.73, 11.79, 2.75], [8.18, 5.84, 5.92], [3.37, 8.46, 3.1], [1.8, 0.17, 2.58], [2.5, 3.2, 13.81], [7.43, 9.86, 2.77], [7.13, 7.31, 5.0], [12.63, 8.7, 5.88], [8.41, 3.53, 2.81], [5.78, 10.39, 1.66], [6.66, 2.53, 9.23], [12.67, 8.58, 13.07], [5.17, 10.05, 6.91], [8.67, 0.71, 11.17], [1.33, 3.37, 1.54], [1.8, 7.8, 7.81], [9.2, 7.64, 11.78], [1.35, 0.51, 12.52], [6.73, 2.57, 5.61], [5.89, 0.64, 13.32], [10.68, 1.84, 5.34], [7.01, 6.21, 13.93], [0.07, 11.38, 8.9], [3.74, 1.5, 4.96], [10.36, 3.34, 12.69], [1.61, 9.49, 11.36], [12.33, 2.24, 8.08], [8.88, 2.07, 1.49], [1.28, 2.65, 12.32], [3.35, 3.54, 4.7], [2.5, 0.14, 9.43], [12.37, 4.95, 1.36], [4.67, 10.33, 11.94], [4.55, 6.79, 3.09], [8.54, 7.68, 13.68], [12.06, 2.23, 13.32], [5.44, 3.75, 12.1], [1.69, 6.69, 0.63], [6.59, 2.89, 3.61], [4.02, 12.25, 11.85], [6.7, 2.51, 13.24], [10.52, 0.66, 10.27], [11.1, 0.56, 0.06], [2.26, 4.69, 8.94]], "Se": [[10.69, 4.21, 10.76], [8.01, 11.29, 10.75], [8.47, 6.54, 8.01], [9.33, 1.13, 6.98], [1.42, 3.83, 5.68], [0.37, 11.64, 4.97], [5.08, 9.01, 8.86], [12.1, 5.9, 4.57], [10.5, 5.36, 0.29], [12.31, 0.44, 5.12], [11.81, 11.78, 11.76], [0.84, 10.9, 1.28], [3.83, 12.37, 9.58], [9.17, 11.55, 0.38], [10.58, 11.72, 5.66], [4.46, 6.89, 11.61], [3.12, 10.82, 6.39], [10.83, 12.55, 9.76], [12.03, 7.86, 9.33]]}}, "density": {"method": "The volume that VASP's r²SCAN+rVV10 gave after the learned potential's quench.", "known_error": "It was about 4% under the measured density in 32 chalcogenide glasses and films.", "g_per_cm3": 2.98}, "thermal_conductivity": {"method": "Calculated by the harmonic theory of Allen and Feldman, in r²SCAN+rVV10 without spin, by our plane-wave PAW DFT code. That relaxed the cell's atoms again at its volume, to 0.003 eV/Å, and found its force constants by perturbation theory, at 300 eV and Γ. They were interpolated to 4×4×4 wavevectors, with the long-ranged forces of the Born charges. A mode's diffusivity sums its couplings to the others by the heat flux, and we gave that sum's delta function a Gaussian's standard deviation of 0.56 meV, which is four spacings of the lower half of the modes. The modes have Bose–Einstein statistics, and the structure is frozen at every temperature. Anharmonicity, the long free paths of sound waves, any electrons' heat and a film's interfaces are left out.", "known_error": "It usually reads low, and it failed its check on changes. For about 35 chalcogenide glasses and films at room temperature, it gave a median of about 0.75 of the measured value, and 0.6 to 1.15 for eight in ten. Most bulk selenides read about 0.7, as did Ge₂Sb₂Te₅, the best-measured film, while one laboratory's films and two Te-rich glasses mostly read high. It followed the changes among bulk Ge–Ga–Se glasses, but among like tellurides it did worse than assuming none. Other temperatures are unchecked, and many such glasses soften or crystallise below 600 K.", "cautions": ["Some of these results are doubtful; see the notes after them."], "at_300_k_w_per_m_k": 0.164, "along_x_y_and_z_at_300_k_w_per_m_k": [0.177, 0.134, 0.182], "by_temperature_w_per_m_k": {"100 K": 0.148, "150 K": 0.157, "200 K": 0.161, "250 K": 0.163, "300 K": 0.164, "400 K": 0.166, "500 K": 0.166, "600 K": 0.167}, "notes_on_the_results": {"cautions": ["In this cell, some interpolated modes away from Γ are imaginary, and are left out."]}}, "dielectric_response": {"method": "Perturbation theory in r²SCAN+rVV10 by our DFT code, on one shifted k-point, with the ions' part from the harmonic modes at Γ. One soft mode can dominate that part in a cell.", "known_error": "These weren't checked against measurements, and defect levels in a quenched cell's gap can inflate them. In 99 chalcogenide cells the electronic constant was a median 6% above that of a method in VASP, and the static one 9%.", "electronic_dielectric_constant": 5.82, "static_dielectric_constant": 8.06, "mean_born_charges_e": {"In": 2.89, "S": -0.29, "Se": -0.43}}, "run_times": ["r²SCAN+rVV10 relaxation, perturbation theory with a field and Allen–Feldman sums in our DFT code (100 atoms): 632 s on 16 vCPUs (AMD EPYC)."]}